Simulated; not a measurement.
{"formula": "InAsSe3", "space_group": "Cmc2_1", "property": "second-order optical susceptibility", "method": {"name": "r²SCAN perturbation theory to third order, for the electrons at low frequency with the ions held, on the structure from r²SCAN+rVV10", "program": "The DFT code, with our own scripts for the figures over directions", "known_error": "In our tests on CdTe, ZnGeP₂, GaAs and ZnO, whose gaps in r²SCAN are under 1.5 eV, the largest entries were 1.2, 1.2, 1.35 and 3.2 times those measured with infrared light (ZnO's by Zu et al., arXiv:2304.14532), and a smaller entry was far rougher."}, "notes": ["The response has local fields but no excitons, and keeps r²SCAN's own gap, which is about 1.2 eV on its k-mesh, though a mesh can miss the band edges.", "d is half of χ⁽²⁾, in Voigt's notation with x, y and z along a, b and c. Symmetry, and Kleinman's at low frequency, gives the entries that aren't listed, and all change sign in the inverted crystal.", "A powder's d is Kurtz and Perry's root mean square over orientations, which ignores phase matching. The largest d is a size, without its sign."], "caution": "The crystal's structure or ground state is in some doubt; see the notes after the results.", "structure": {"cell": {"a": 3.855, "b": 19.414, "c": 6.598}, "sites": [["In", "4a", 0, 0.162, 0], ["As", "4a", 0, 0.3522, 0.0001], ["Se", "4a", 0, 0.0791, 0.3424], ["Se", "4a", 0, 0.2502, 0.6535], ["Se", "4a", 0, 0.4164, 0.3236]], "relaxed_in": "r²SCAN+rVV10", "starting_structure": "a calculated one from the Alexandria database"}, "values": {"powder_d_pm_per_V": 64.7, "largest_d_with_pump_and_harmonic_polarised_alike_pm_per_V": 102, "light_polarised_for_that_d": "at θ = 59° from z and φ = 0° from x", "d_pm_per_V": {"d31": 98.4, "d33": -71.8, "d32": -17.6}, "refractive_indices_for_light_polarised": {"along a": 3.878, "along b": 2.993, "along c": 3.45}, "miller_ratio_pm_per_V": 0.049}, "ground_state": {"method": "r²SCAN+rVV10", "program": "dft", "energy_above_hull_meV_per_atom": 4, "magnetic_order": "none"}, "notes_on_the_results": {"notes": ["Miller's ratio is the powder's d over the cube of the mean linear susceptibility. The run bounds its own numerical error at 0.04 pm/V in an entry of d.", "The remaining notes are on the crystal's structure and ground state.", "In a separate calculation of its elastic constants at 0 K, a strain lowered the structure's energy, so it came out mechanically unstable. These values are for it undistorted.", "The crystal's relaxation moved far from the starting structure.", "At its size, the gap in r²SCAN+rVV10 is typically 20 to 40% too narrow, by our tests, and can be under half the real one."]}, "run_times": {"this_property": ["r²SCAN DFPT Raman tensors and χ⁽²⁾ with their ground state (10 atoms, 36 k-points, 1,125-point k-mesh for the density and further k-points of its own for the field's response): 9.6 min on 16 vCPUs (AMD EPYC)."]}}